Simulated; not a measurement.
{"series": "Core levels of the products of the adsorption of F2 on β-Si₃N₄(0001)", "what_changes": "how the surface is ended", "about": "These values are gathered from the members' own records, and the series may have further members that aren't given here. A pair of members is compared in the methods that have both. The methods disagree on it if two put it in opposite orders, each by more than any stated margin, and it's otherwise too close to tell if one is within that margin. Signs are counted likewise. A percentage is null where the mean size is within the margin. Agreement between methods doesn't show that they're right.", "quantities": [{"quantity": "F 1s binding energy from the clean face's vacuum level, in eV", "methods_and_checks": ["Plane-wave PAW DFT in VASP 6.6.1, as the difference of total energies with and without a core hole, corrected on a surface for the hole's periodic images. Each functional takes the same structure, which r²SCAN+rVV10 in our DFT code relaxed, mostly from a learned potential's proposal. Each element's binding energies are tied to one measured line, so the functionals' agreement on their size shows little, and it's their changes between members that test them. The runs have a frozen core, and on our test molecules r²SCAN's 2p shifts of Al, Si, P and S were on average 6 to 7% larger than all-electron PySCF's, by up to 0.6 eV, and some metals' were off by as large a share or more. A small shift whose initial- and final-state parts nearly cancel can be off by a larger one. A member with unlike atoms of an element gives the sort that its note names. Unless the quantity names an element, that atom can be of another element from one member to the next, as the one that binds comes first. Outside metals each face has its own zero, its vacuum level, so a change of binding energy between faces includes that of their potentials, and spectra wouldn't show it as it stands. Members can differ in their site and coverage, and their own records have the known errors."], "members": [{"member": "bare β-Si₃N₄(0001)", "note": "1s of F, bonded to Si of the surface; its sort is unchecked against measurements", "r²SCAN": 691.13, "HSE06": 691.25, "PBEsol": 690.94}, {"member": "β-Si₃N₄(0001) with 6.0 F and 6.0 NH per nm²", "note": "1s of F, bonded to N of the surface; its own record has a doubt; its sort is unchecked against measurements. Its energy was slow to settle, probably as electrons drifted into a level that the hole pulls down, so every functional's value may include some or all of that transfer.", "r²SCAN": 690.77, "HSE06": 690.95, "PBEsol": 690.77}, {"member": "β-Si₃N₄(0001) with 6.0 NH₂ and 6.0 NH per nm²", "note": "1s of F, bonded to Si of the surface; its sort is unchecked against measurements", "r²SCAN": 689.93, "HSE06": 689.82, "PBEsol": 689.86}, {"member": "β-Si₃N₄(0001) with 6.0 OH and 6.0 NH per nm²", "note": "1s of F, bonded to N of the surface; its own record has a doubt; its sort is unchecked against measurements. Its energy was slow to settle, probably as electrons drifted into a level that the hole pulls down, so every functional's value may include some or all of that transfer.", "r²SCAN": 691.81, "HSE06": 691.94, "PBEsol": 691.81}], "agreement": {"margin": 0.1, "all methods": {"on_each_member's_sign": {"agree": 4, "disagree": 0}, "on_each_pair's_order": {"agree": 6, "disagree": 0}}, "HSE06 against r²SCAN": {"on_each_member's_sign": {"agree": 4, "disagree": 0}, "on_each_pair's_order": {"agree": 6, "disagree": 0}, "mean_absolute_difference_as_percent_of_the_mean_size": 0.0, "mean_absolute_difference_in_changes_between_members_as_percent_of_their_mean_size": 14.7}, "PBEsol against r²SCAN": {"on_each_member's_sign": {"agree": 4, "disagree": 0}, "on_each_pair's_order": {"agree": 6, "disagree": 0}, "mean_difference": -0.065, "mean_absolute_difference_as_percent_of_the_mean_size": 0.0, "mean_absolute_difference_in_changes_between_members_as_percent_of_their_mean_size": 10.7}}}, {"quantity": "shift from free F2's F bonded to F, in eV", "methods_and_checks": ["Plane-wave PAW DFT in VASP 6.6.1, as the difference of total energies with and without a core hole, corrected on a surface for the hole's periodic images. Each functional takes the same structure, which r²SCAN+rVV10 in our DFT code relaxed, mostly from a learned potential's proposal. Each element's binding energies are tied to one measured line, so the functionals' agreement on their size shows little, and it's their changes between members that test them. The runs have a frozen core, and on our test molecules r²SCAN's 2p shifts of Al, Si, P and S were on average 6 to 7% larger than all-electron PySCF's, by up to 0.6 eV, and some metals' were off by as large a share or more. A small shift whose initial- and final-state parts nearly cancel can be off by a larger one. A member with unlike atoms of an element gives the sort that its note names. Unless the quantity names an element, that atom can be of another element from one member to the next, as the one that binds comes first. Outside metals each face has its own zero, its vacuum level, so a change of binding energy between faces includes that of their potentials, and spectra wouldn't show it as it stands. Members can differ in their site and coverage, and their own records have the known errors."], "members": [{"member": "bare β-Si₃N₄(0001)", "note": "1s of F, bonded to Si of the surface; counted from free F2's F bonded to F; its sort is unchecked against measurements", "r²SCAN": -5.62, "HSE06": -5.48, "PBEsol": -5.9}, {"member": "β-Si₃N₄(0001) with 6.0 F and 6.0 NH per nm²", "note": "1s of F, bonded to N of the surface; counted from free F2's F bonded to F; its own record has a doubt; its sort is unchecked against measurements. Its energy was slow to settle, probably as electrons drifted into a level that the hole pulls down, so every functional's value may include some or all of that transfer.", "r²SCAN": -5.97, "HSE06": -5.79, "PBEsol": -6.07}, {"member": "β-Si₃N₄(0001) with 6.0 NH₂ and 6.0 NH per nm²", "note": "1s of F, bonded to Si of the surface; counted from free F2's F bonded to F; its sort is unchecked against measurements", "r²SCAN": -6.82, "HSE06": -6.91, "PBEsol": -6.98}, {"member": "β-Si₃N₄(0001) with 6.0 OH and 6.0 NH per nm²", "note": "1s of F, bonded to N of the surface; counted from free F2's F bonded to F; its own record has a doubt; its sort is unchecked against measurements. Its energy was slow to settle, probably as electrons drifted into a level that the hole pulls down, so every functional's value may include some or all of that transfer.", "r²SCAN": -4.93, "HSE06": -4.79, "PBEsol": -5.03}], "agreement": {"margin": 0.1, "all methods": {"on_each_member's_sign": {"agree": 4, "disagree": 0}, "on_each_pair's_order": {"agree": 6, "disagree": 0}}, "HSE06 against r²SCAN": {"on_each_member's_sign": {"agree": 4, "disagree": 0}, "on_each_pair's_order": {"agree": 6, "disagree": 0}, "mean_difference": 0.0925, "mean_absolute_difference_as_percent_of_the_mean_size": 2.4, "mean_absolute_difference_in_changes_between_members_as_percent_of_their_mean_size": 13.5}, "PBEsol against r²SCAN": {"on_each_member's_sign": {"agree": 4, "disagree": 0}, "on_each_pair's_order": {"agree": 6, "disagree": 0}, "mean_difference": -0.16, "mean_absolute_difference_as_percent_of_the_mean_size": 2.7, "mean_absolute_difference_in_changes_between_members_as_percent_of_their_mean_size": 10.0}}}, {"quantity": "shift from the substrate's own line, of a surface atom that the species has changed, in eV", "methods_and_checks": ["Plane-wave PAW DFT in VASP 6.6.1, as the difference of total energies with and without a core hole, corrected on a surface for the hole's periodic images. Each functional takes the same structure, which r²SCAN+rVV10 in our DFT code relaxed, mostly from a learned potential's proposal. Each element's binding energies are tied to one measured line, so the functionals' agreement on their size shows little, and it's their changes between members that test them. The runs have a frozen core, and on our test molecules r²SCAN's 2p shifts of Al, Si, P and S were on average 6 to 7% larger than all-electron PySCF's, by up to 0.6 eV, and some metals' were off by as large a share or more. A small shift whose initial- and final-state parts nearly cancel can be off by a larger one. A member with unlike atoms of an element gives the sort that its note names. Unless the quantity names an element, that atom can be of another element from one member to the next, as the one that binds comes first. Outside metals each face has its own zero, its vacuum level, so a change of binding energy between faces includes that of their potentials, and spectra wouldn't show it as it stands. Members can differ in their site and coverage, and their own records have the known errors."], "members": [{"member": "bare β-Si₃N₄(0001)", "note": "2p3/2 of surface Si bonded to 3 N, and to F of the species; its own record has a doubt; its sort is unchecked against measurements", "HSE06": 0.47, "PBEsol": -0.15}, {"member": "β-Si₃N₄(0001) with 6.0 F and 6.0 NH per nm²", "note": "1s of surface N bonded to 2 Si, and to F of the species; its own record has a doubt; its sort is unchecked against measurements. Its energy was slow to settle, probably as electrons drifted into a level that the hole pulls down, so every functional's value may include some or all of that transfer.", "r²SCAN": 2.02, "HSE06": 2.37, "PBEsol": 1.91}, {"member": "β-Si₃N₄(0001) with 6.0 NH₂ and 6.0 NH per nm²", "note": "2p3/2 of surface Si bonded to 3 N, and to F of the species; its sort is unchecked against measurements", "r²SCAN": 0.74, "HSE06": 0.75, "PBEsol": 0.7}, {"member": "β-Si₃N₄(0001) with 6.0 OH and 6.0 NH per nm²", "note": "1s of surface N bonded to 2 Si, and to F of the species; its own record has a doubt; its sort is unchecked against measurements. Its energy was slow to settle, probably as electrons drifted into a level that the hole pulls down, so every functional's value may include some or all of that transfer.", "r²SCAN": 2.45, "HSE06": 2.68, "PBEsol": 2.37}]}]}